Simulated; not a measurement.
{"formula": "TiCoPdZn", "space_group": "P4mm", "property": "plasma frequency and Fermi velocity", "method": {"name": "r²SCAN", "program": "The DFT code and BoltzTraP2 26.3.1", "known_error": "In our tests on 28 metals, its plasma frequencies missed the measured ones by 13% in the median and were mostly too high, most of all in the magnets Fe and FeSn, at 1.7 and 2.6 times the measured."}, "notes": ["BoltzTraP2 interpolated the bands from 324 irreducible k-points. The sums over the Fermi surface are at 300 K, without spin–orbit coupling. The plasma frequency is Drude's, unscreened. All electrons are taken to have one mean free path λ, which isn't calculated. Correlations that make electrons heavier are left out.", "These are the figures of the magnetic order that is given, and can change much with that order.", "The remaining notes are on the crystal's structure and ground state.", "r²SCAN puts the magnetic metals Cr, Fe and Co too low in energy beside many of their compounds, so one that has been made can seem unstable, most of all where that element is among its competing phases.", "r²SCAN can give a metal moments that are too large, or that the real one lacks, and can choose the wrong order."], "values": {"plasma_frequency_eV": 4.33, "rms_fermi_velocity_1e5_m_per_s": 4.96, "resistivity_times_mean_free_path_1e-16_ohm_m2": 13.5, "lowest_plasma_frequency_eV": 3.49, "highest_plasma_frequency_eV": 4.69, "resistivity_times_mean_free_path_along_best_axis_1e-16_ohm_m2": 12.1, "resistivity_times_mean_free_path_along_worst_axis_1e-16_ohm_m2": 17.8, "spin_polarisation_of_current_percent": 19}, "structure": {"cell": {"a": 3.047, "c": 5.897}, "sites": [["Ti", "1a", 0, 0, 0], ["Co", "1b", 0.5, 0.5, 0.2288], ["Pd", "1b", 0.5, 0.5, 0.7284], ["Zn", "1a", 0, 0, 0.4656]], "relaxed_in": "r²SCAN", "starting_structure": "a calculated one from the Alexandria database"}, "ground_state": {"method": "r²SCAN", "program": "dft", "energy_above_hull_meV_per_atom": 65, "magnetic_order": "ferromagnetic"}, "notes_on_the_results": {"notes": ["The plasma frequency is 4.69 eV in the ab plane and 3.49 along c, with a root mean square of 4.33.", "The resistivity times λ is 12.1 × 10⁻¹⁶ Ω m² in the ab plane and 17.8 along c, with a harmonic mean of 13.5.", "The mean plasma frequency is 3.34 eV for the majority spin and 2.75 eV for the minority spin, which add in squares. In these sums the two spins have 0.29 and 0.11 states per eV and atom, with root-mean-square velocities of 4.50 and 6.00 × 10⁵ m/s. With one relaxation time, the current's spin polarisation is 19%, in favour of the majority spin."]}, "run_times": {"this_property": ["r²SCAN single point with band energies, 3 runs (4 atoms, 3,872 k-points, spin-polarised): from 15 s (bands at 320 k-points) to 24 s (bands at 324 k-points) on 16 vCPUs (Intel Xeon), summing to 59 s.", "BoltzTraP2, band interpolation and Boltzmann transport, 2 runs (4 atoms): 10 s (6 bands, 324 irreducible k-points) and 12 s (5 bands, 135 irreducible k-points) on 4 vCPUs (Intel Xeon).", "Together these used 17 vCPU-minutes."]}}